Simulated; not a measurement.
{"formula": "ScZn4Al", "space_group": "C2/m", "property": "Bader charges", "method": {"name": "r²SCAN, with Bader's analysis of the density", "program": "our DFT code", "known_error": "In our tests on over 100 crystals, our DFT code's and VASP's mean charges of an element differed by 0.01 e in the median, and by about 0.3 e at most, in perchlorates, where our DFT code's match a calculation with all the electrons."}, "notes": ["A Bader charge is not an oxidation state: in a salt it's usually smaller, and in an alloy it also counts how the atoms share the space.", "Our own script averages the atoms' charges, and gives any maximum of the density on a bond between two like atoms of a non-metal or metalloid to those atoms.", "Electrons between the atoms, as in an electride, count as an atom's unless the density has a maximum there."], "values": {"mean_charges_e": {"Sc": 1.45, "Zn": -0.49, "Al": 0.51}, "mean_basin_volumes_Å3": {"Sc": 11.2, "Zn": 17.2, "Al": 14.8}}, "structure": {"cell": {"a": 4.365, "b": 7.47, "c": 5.848, "beta": 95.15}, "sites": [["Sc", "2a", 0, 0, 0], ["Zn", "8j", 0.0301, 0.3321, 0.2474], ["Al", "2c", 0, 0, 0.5]], "relaxed_in": "r²SCAN", "starting_structure": "a calculated one from the Alexandria database"}, "ground_state": {"method": "r²SCAN", "program": "our DFT code", "energy_above_hull_meV_per_atom": 45, "magnetic_order": "none"}, "run_times": {"this_property": ["Our DFT code, r²SCAN single point with Bader charges (6 atoms, 960 k-points): 43 s on 4 vCPUs (Intel Xeon)."]}}